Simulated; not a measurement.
{"step": "Al(C2H5)3* + TiI4* → Al(C2H5)3I* + TiI3*", "face": "Al₃Ti(110)", "about": "Part of a network of reactions for the thermal atomic layer deposition of Al3Ti on itself. The slab was cut from the crystal at rev-vdW-DF2's lattice (a = 3.833, c = 8.610 Å), and is 8.1 Å thick, with its lowest 57% of atoms held and Al outermost. In rev-vdW-DF2 it had the lowest surface energy of 23 endings of 9 low-index faces that aren't polar, each in its smallest cell, at chemical potentials midway between those of the film's equilibria with its two neighbouring solids. In rev-vdW-DF2's tests of this slab with Cl, CO and an adatom, a finer k-mesh than the energies' moved an energy of adsorption by up to 0.03 eV (1.9%), a wider cell (where the site was the same) by 0.007 eV (0.5%), and more held layers by 0.07 eV (4.5%), where the percentages are of those energies' mean size.", "method": "Plane-wave PAW DFT in our DFT code. rev-vdW-DF2 made the structures and vibrations, from starts that learned potentials proposed, and r²SCAN+rVV10, optB88-vdW and RPBE are single points on those structures. optB88-vdW is close kin to rev-vdW-DF2, so their agreement shows little, and RPBE has no dispersion, so it binds large fragments too weakly. A star marks what is adsorbed. Each fragment is alone in its cell on a clean face, where a film that grows is crowded and rough. Energies are electronic, with no zero-point energy unless they say so. The slab is Al88Ti24, with its lowest 64 atoms held, in a cell of 1.87 nm² by 30 Å, with a dipole correction. Its k-mesh is 2×2 shifted for structures and 2×2 shifted for energies, which are extrapolated from a Gaussian smearing of 0.2 eV. Each energy had a search for lower electronic states. rev-vdW-DF2's also tested for a magnet, and the other methods have spin only where it found one. Wavenumbers are with the slab held still, so by the reduced mass the stretch of a bond to one of its atoms is too low, by up to about half where that atom is much the lighter. Reactants and products are each at their lowest found, and apart, from runs that aren't among those timed here. For a metal complex that any cycle doses, a whole silane, H2, O2, O3 and N2O, that is only among the forms in which it lands from the gas. Atoms count as bonded within 1.22 times the sum of their covalent radii plus 0.1 Å, and hollows of different stacking aren't told apart.", "search": "The learned potential PET-MAD began 36 scans and 80 guesses with the bonds half made, and refined the lowest. Another learned potential climbed from 32 copies of the lowest tops. DFT tried 2 of the lowest paths, and a lower one may exist. Moves between sites and conformers are taken to be faster than the step. One calculator jumped between all these structures, which is the likely cause of any warning on its trajectory's energy.", "known_errors": ["Against 15 barriers of small molecules on Ru, Rh, Ir and NiAl, derived from measurements (three are those of functionals that match molecular beams, one of them RPBE), the mean absolute error was 0.41 eV (46% of the mean size) in rev-vdW-DF2, 0.50 (55%) in r²SCAN+rVV10, 0.35 (39%) in optB88-vdW and 0.16 (18%) in RPBE. On average rev-vdW-DF2 put the 7 from the gas 0.56 eV (77%) too low, the 5 splittings on the surface 0.29 eV (31%) too low and the 3 recombinations 0.28 eV (22%) too high. In rev-vdW-DF2, 29 differences between them of over 0.2 eV (0.87 on average) were 58% off, and 86% had the right sign. So rev-vdW-DF2 missed our pass mark (0.2 eV and 25%, with differences under 50% off and 85% right in sign). RPBE met it. Trends between faces are barely tested. No measured case had a halogen, a precursor or a large ligand, or was on Mo or a silicide.", "In all 26 whole reactions that were checked against tabulated enthalpies (of metal halides, carbonyls and RuO₄), all four methods put the way from the gaseous precursor to the film too far uphill, by a mean 1.6 to 1.9 eV a molecule (47% to 57% of the mean size). Their spread doesn't show this error, and how it's shared among the steps is unknown.", "A random 162 steps were searched again on PET-MAD alone, about three times as hard and from another seed. In rev-vdW-DF2 its top was over 0.1 eV lower (about 14% of a typical barrier) in 24, and that much higher in 11. Only 10 of the lower ones were converged saddles that lead to the products, and those were at most 0.5 eV lower.", "As a test of the program alone, VASP made r²SCAN+rVV10 single points on the same structures for 1099 steps of smaller fragments without spin. Its barriers differed from our DFT code's by a mean 0.004 eV (0.6% of their mean size), and by at most 0.03."], "outcome": "On the lowest proposed path DFT couldn't converge this step's saddle, so the barrier is only an estimate, which may be too high or too low. The top is no stationary point: DFT relaxed it with its reacting coordinates held where PET-MAD's path was highest, and with springs on any other bond within the adsorbate that was about to part. ", "in_rev-vdW-DF2": {"apart": {"TiI4*": "Ti to 4 Al and 1 Ti; I to 1 Al (×4)", "Al(C2H5)3I*": "C to 1 Al; I to 1 Al", "TiI3*": "Ti to 4 Al and 1 Ti; I to 1 Al (×2); I to 2 Al"}, "at_the_top": {"bonds_to_the_slab_Å": {"Ti23–Ti(s)": [2.69], "Ti23–Al(s)": [2.93, 2.93, 2.96, 3.0], "I24–Al(s)": [2.81], "I25–Al(s)": [2.62], "I26–Al(s)": [2.8], "I27–Al(s)": [2.83]}, "own_bonds_Å": {"Al1–C2": 1.99, "C2–C5": 1.53, "Al1–C9": 1.98, "C9–C12": 1.55, "Al1–C16": 1.98, "C16–C19": 1.53, "Ti23–I24": 2.74, "Ti23–I26": 2.81, "Ti23–I27": 2.8}, "bader_charge_e": -1.52, "bader_charges_e": {"Al1": 2.21, "C2": -0.67, "C5": 0.03, "C9": -0.67, "C12": 0.03, "C16": -0.68, "C19": 0.03, "Ti23": 1.04, "I24": -0.58, "I25": -0.67, "I26": -0.61, "I27": -0.59}, "work_function_eV": {"clean": 4.31, "with_it": 4.58}, "d_band_centre_of_the_bonded_atoms_when_clean_eV": 1.23, "moment_of_the_cell_μB": 0.64, "largest_move_of_a_slab_atom_Å": 0.15, "wavenumbers_cm-1": "18i 16 26 29 32 35 41 47 50 55 60 61 62 67 73 79 84 85 87 95 112 114 122 131 173 186 188 201 207 230 237 279 328 470 485 563 584 616 657 877 893 903 929 938 939 954 995 1003 1172 1174 1179 1206 1212 1214 1350 1359 1363 1381 1382 1399 1425 1442 1444 1447 1451 1462 2876 2883 2888 2894 2908 2914 2917 2918 2932 2938 2960 2965 2975 2980 2981", "structure_Å": "Al1 0.00 0.00 3.93; C2 -1.64 -1.06 3.56; H3 -2.30 -0.90 4.43; H4 -2.17 -0.55 2.72; C5 -1.52 -2.56 3.25; H6 -2.51 -3.03 3.05; H7 -0.89 -2.74 2.36; H8 -1.06 -3.12 4.08; C9 -0.30 1.75 4.79; H10 0.59 2.40 4.70; H11 -1.13 2.30 4.30; C12 -0.64 1.55 6.29; H13 -1.55 0.94 6.43; H14 -0.81 2.51 6.81; H15 0.18 1.04 6.83; C16 1.84 -0.71 3.74; H17 2.30 -0.16 2.89; H18 2.41 -0.35 4.62; C19 2.05 -2.22 3.57; H20 1.69 -2.79 4.43; H21 3.12 -2.48 3.43; H22 1.52 -2.62 2.69; Ti23 7.17 2.43 1.45; I24 6.70 4.81 2.72; I25 3.09 3.01 2.72; I26 6.23 0.13 2.75; I27 9.66 2.17 2.70; Ti(s) 7.20 2.37 -1.24; Al(s) 9.64 3.21 0.07; Al(s) 4.78 1.53 -0.04; Al(s) 6.95 -0.23 0.07; Al(s) 7.49 4.97 0.03; Al(s) 2.66 3.25 0.15"}}, "notes": ["Al(C2H5)3* has no energy, as it relaxed to Al(C2H5)* + 2 C2H5*.", "Whatever has over nine atoms other than H is in a wider cell than the rest. Each energy is taken against its own cell's clean slab."], "doubts": ["Some of these results are doubtful; see the notes after them."], "notes_on_the_results": {"doubts": ["TiI4* has a moment in r²SCAN+rVV10 that differs from rev-vdW-DF2's by over 2 μB, so that energy may include the slab's own magnetism.", "The top has a moment in r²SCAN+rVV10 that differs from rev-vdW-DF2's by over 2 μB, so that energy may include the slab's own magnetism."]}, "run_times": ["a search for a fragment's poses with the learned potential PET-MAD (134 atoms): 2,201 s on 16 vCPUs (AMD EPYC).", "a search for a step's saddles with the learned potential PET-MAD (139 atoms): 4,930 s on 16 vCPUs (Intel Xeon).", "rev-vdW-DF2 search for a saddle and its ends in our DFT code, with the learned potential PET-MAD choosing the steps (139 atoms): 15,633 s on 16 vCPUs (Intel Xeon).", "rev-vdW-DF2 relaxation of a slab in our DFT code (112 atoms): 39 s on 16 vCPUs (AMD EPYC).", "rev-vdW-DF2 single point on a slab in our DFT code, with a search for lower electronic states, 3 runs (112 to 139 atoms): 28 to 284 s each on 16 vCPUs (AMD EPYC).", "r²SCAN+rVV10 single point on a slab in our DFT code, with a search for lower electronic states, 2 runs (112 to 139 atoms): 76 to 1,040 s each on 16 vCPUs (AMD EPYC).", "optB88-vdW single point on a slab in our DFT code, with a search for lower electronic states, 2 runs (112 to 139 atoms): 32 to 545 s each on 16 vCPUs (AMD EPYC, Intel Xeon).", "RPBE single point on a slab in our DFT code, with a search for lower electronic states, 2 runs (112 to 139 atoms): 31 to 162 s each on 16 vCPUs (AMD EPYC, Intel Xeon).", "searches for saddles and their ends with a learned potential, and not DFT (139 atoms): 59 s on one shared H100.", "rev-vdW-DF2 force constants of an adsorbate by finite differences in our DFT code, 5 runs (139 atoms): 1,185 to 2,600 s each on 16 vCPUs (AMD EPYC, Intel Xeon)."]}